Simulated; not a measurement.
{"formula": "Ta3Nb2Pt", "space_group": "P4/mmm", "property": "plasma frequency and Fermi velocity", "method": {"name": "r²SCAN", "program": "The DFT code and BoltzTraP2 26.3.1", "known_error": "In our tests on 28 metals, its plasma frequencies missed the measured ones by 13% in the median and were mostly too high, most of all in the magnets Fe and FeSn, at 1.7 and 2.6 times the measured."}, "notes": ["BoltzTraP2 interpolated the bands from 1200 irreducible k-points. The sums over the Fermi surface are at 300 K, without spin–orbit coupling. The plasma frequency is Drude's, unscreened. All electrons are taken to have one mean free path λ, which isn't calculated. Correlations that make electrons heavier are left out."], "values": {"plasma_frequency_eV": 5.59, "rms_fermi_velocity_1e5_m_per_s": 5.24, "resistivity_times_mean_free_path_1e-16_ohm_m2": 9.05, "lowest_plasma_frequency_eV": 4.39, "highest_plasma_frequency_eV": 6.1, "resistivity_times_mean_free_path_along_best_axis_1e-16_ohm_m2": 7.53, "resistivity_times_mean_free_path_along_worst_axis_1e-16_ohm_m2": 15.2}, "structure": {"cell": {"a": 3.313, "c": 9.57}, "sites": [["Ta", "1a", 0, 0, 0], ["Ta", "2g", 0, 0, 0.3354], ["Nb", "2h", 0.5, 0.5, 0.1714], ["Pt", "1d", 0.5, 0.5, 0.5]], "relaxed_in": "r²SCAN", "starting_structure": "a calculated one from the Alexandria database"}, "ground_state": {"method": "r²SCAN", "program": "dft", "energy_above_hull_meV_per_atom": 95, "magnetic_order": "none"}, "notes_on_the_results": {"notes": ["The plasma frequency is 6.10 eV in the ab plane and 4.39 along c, with a root mean square of 5.59. On their own k-mesh, these sums have 0.76 states per eV and atom at the Fermi level.", "The resistivity times λ is 7.53 × 10⁻¹⁶ Ω m² in the ab plane and 15.2 along c, with a harmonic mean of 9.05."]}, "run_times": {"this_property": ["r²SCAN single point with band energies, 5 runs (6 atoms, 432 k-points): from 12 s (bands at 84 k-points) to 28 s (bands at 320 k-points) on 4 vCPUs, summing to 1.7 min.", "r²SCAN single point with band energies, 2 runs (6 atoms, 432 k-points): 8 s (bands at 462 k-points) and 30 s (bands at 1,200 k-points) on 16 vCPUs.", "BoltzTraP2, band interpolation and Boltzmann transport, 4 runs (6 atoms, 8 bands): from 6 s (84 irreducible k-points) to 17 s (1,200 irreducible k-points) on 4 vCPUs, summing to 39 s.", "Together these used 20 vCPU-minutes."]}}